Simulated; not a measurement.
{"formula": "KAl2(PO4)2F·4H2O", "space_group": "Pba2", "property": "relaxed structure and formation energy", "method": {"name": "r²SCAN+rVV10", "program": "dft", "known_error": "On layered crystals in our tests, it missed measured formation enthalpies by 0.08 eV per atom and volumes by 1.9% on average. Its competing phases and elements may have used any of our builds. Put on one zero, their energies agreed within 0.13 meV per atom in nine of ten, but about one magnetic run in fifty ended in another state."}, "notes": ["The hull is built from a list of measured and predicted phases of these elements, in the same method. Most of those were relaxed by a learned potential and then loosely by DFT, which in a few left the potential's cell as it was.", "The formation energy leaves out zero-point energy, which matters with so much hydrogen.", "A label such as H1 counts that element's sites, in the structure's order.", "Our list of phases has no other structure of this formula, so none was compared.", "The gap in r²SCAN+rVV10 is typically 20 to 30% too narrow, by our tests."], "structure": {"cell": {"a": 9.249, "b": 9.712, "c": 5.474}, "sites": [["K", "2a", 0, 0, 0.0011], ["Al", "4c", 0.1431, 0.3906, 0.0464], ["H", "4c", 0.0178, 0.729, 0.3637], ["H", "4c", 0.1468, 0.227, 0.4006], ["H", "4c", 0.2156, 0.8845, 0.4404], ["H", "4c", 0.2252, 0.5392, 0.4109], ["P", "4c", 0.1452, 0.6764, 0.7939], ["O", "4c", 0.0204, 0.324, 0.8133], ["O", "4c", 0.0725, 0.248, 0.2761], ["O", "4c", 0.1846, 0.7091, 0.5266], ["O", "4c", 0.2105, 0.536, 0.8614], ["O", "4c", 0.2021, 0.7864, 0.9693], ["O", "4c", 0.2369, 0.9585, 0.3227], ["F", "2b", 0, 0.5, 0.1803]], "relaxed_in": "r²SCAN+rVV10", "before_relaxation": {"source": "a measured one from the Crystallography Open Database", "space_group": "Pba2", "cell": {"a": 9.337, "b": 9.74, "c": 5.522}, "sites": [["K", "2a", 0, 0, 0], ["Al", "4c", 0.1409, 0.3895, 0.0455], ["H", "4c", 0.002, 0.719, 0.392], ["H", "4c", 0.148, 0.237, 0.394], ["H", "4c", 0.226, 0.89, 0.404], ["H", "4c", 0.234, 0.514, 0.403], ["P", "4c", 0.147, 0.6757, 0.796], ["O", "4c", 0.0168, 0.3211, 0.8202], ["O", "4c", 0.0715, 0.2489, 0.2798], ["O", "4c", 0.185, 0.7082, 0.5325], ["O", "4c", 0.2075, 0.5342, 0.8618], ["O", "4c", 0.2075, 0.7832, 0.969], ["O", "4c", 0.2383, 0.9571, 0.3207], ["F", "2b", 0, 0.5, 0.1783]]}}, "values": {"formation_energy_eV_per_atom": -2.107, "energy_above_hull_meV_per_atom": 0, "cohesive_energy_eV_per_atom": 4.77, "band_gap_eV": 5.73, "gap_is_direct": true, "least_direct_gap_eV": 5.73, "density_g_per_cm3": 2.53, "volume_Å3_per_atom": 9.46, "magnetic_order": "none", "dimensions_of_bonding": 2, "is_polar": true, "nearest_neighbours_Å": {"H–O": 0.98, "P–O": 1.53, "Al–O": 1.8, "Al–F": 1.85, "K–O": 2.8}, "neighbours": {"K": "10 O (8 at 2.80 to 2.92 and 2 at 3.32 Å) [2 more O at 3.92 Å]", "Al": "5 O at 1.80 to 1.99 Å and 1 F at 1.85 Å [AlO₅F octahedron, uneven bonds, angles 85 to 98°]", "H1, H3 and H4": "1 O at 0.98 to 0.99 Å, facing 1 O at 1.79 to 1.81 Å (O–H···O 154 to 173°)", "H2": "1 O at 0.99 Å, facing 1 O at 1.71 Å (O–H···O 159°)", "P": "4 O (1 at 1.53 and 3 at 1.54 Å)", "O1": "1 P at 1.54 Å, 1 Al at 1.83 Å (P–O–Al 132°) and 1 K at 3.32 Å", "O2 and O6": "2 H at 0.98 to 0.99 Å (107 to 109° apart), 1 Al at 1.98 to 1.99 Å and 1 K at 2.84 to 2.92 Å", "O3": "1 P at 1.54 Å", "O4 and O5": "1 P at 1.53 to 1.54 Å, 1 Al at 1.80 to 1.85 Å (P–O–Al 133 to 144°) and 1 K at 2.80 to 2.81 Å", "F": "2 Al at 1.85 Å (133° apart)"}, "shortest_distances_of_other_pairs_Å": {"Al–Al": 3.39, "K–Al": 3.48, "K–P": 3.6}, "lowest_mixture_of_other_formulas": [{"formula": "KAl2(PO4)2(OH)·4H2O", "space_group": "Pba2", "share_of_atoms": 0.462, "formation_energy_eV_per_atom": -1.996, "structure_is_from": "the Materials Project"}, {"formula": "AlPO4·2H2O", "space_group": "Pbca", "share_of_atoms": 0.308, "formation_energy_eV_per_atom": -2.01}, {"formula": "K3Al4(PO4)2F9", "space_group": "P2_1/m", "share_of_atoms": 0.111, "formation_energy_eV_per_atom": -3.326, "structure_is_from": "the Materials Project"}, {"formula": "KH2PO4", "space_group": "Fdd2", "share_of_atoms": 0.068, "formation_energy_eV_per_atom": -1.998, "structure_is_from": "the Materials Project"}, {"formula": "H2O", "space_group": "R-3", "share_of_atoms": 0.051, "formation_energy_eV_per_atom": -1.067, "structure_is_from": "the Materials Project"}], "energy_above_that_mixture_meV_per_atom": -7}, "measured": ["Measured at an unlisted temperature: a = 9.337 Å, b = 9.740 Å and c = 5.522 Å (Kampf, American Mineralogist 62, 256, 1977; COD 9000552). The relaxed volume is 2.1% smaller. In the measured cell, the relaxed fractional coordinates put every atom but H within 0.06 Å of its measured place, and every H within 0.27 Å. A measured place of H is often rough, above all where it was found with X-rays, which hardly see H and put it too near the atom that it is bonded to.", "Measured: density 2.44 g/cm³ (orthorhombic).", "Measured: volume 9.66 Å³/atom (diffraction)."], "notes_on_the_results": {"notes": ["DFT reaches this structure both by itself and after a learned potential has taken the relaxation's first steps. No distortion of lower symmetry was looked for, except any that an order of spins or orbitals brings, so the crystal may be unstable against one.", "Through its 5 O and 1 F, Al shares corners with 1 Al (Al–F–Al 133°) and 3 P. Through its 4 O, P shares corners with 3 Al. That count leaves out K.", "The strongest bonds, judged by their lengths, form layers, and the shortest contact between those is H–O at 1.71 Å. Between atoms other than H it is O–O at 2.66 Å.", "The formation energy is relative to bcc K, fcc Al, H₂ molecules, black P (measured enthalpies usually start from red P or else from white P, which lies higher), O₂ molecules and F₂ molecules.", "The relaxed crystal is itself among the listed phases, one from the Materials Project, and the Materials Project or the COD lists a sample in its space group.", "No moments survive from a start with parallel spins.", "The band gap is direct, at Γ. The valence bands are as high at a point near k = (0.5, 0.5, 0.17), to within 0.01 eV. Here k is in the reciprocal axes of the conventional cell."]}, "run_times": {"relaxation_and_ground_state": ["The learned potential PET-MAD, first guess at the structure, which DFT may not use (52 atoms): 30 s on 4 vCPUs (AMD EPYC).", "r²SCAN+rVV10 single point, 2 runs (52 atoms, 24 k-points, spin-polarised): 21 s each on 16 vCPUs (AMD EPYC).", "r²SCAN+rVV10 relaxation, 3 runs (52 atoms): from 21 s (12 k-points, 8 steps) to 33 s (90 k-points, 2 steps) on 16 vCPUs (AMD EPYC), summing to 84 s.", "r²SCAN+rVV10 single point with band energies, 2 runs (52 atoms, 24 k-points): 19 s (bands at 12 k-points) and 42 s (bands at 59 k-points) on 16 vCPUs (AMD EPYC).", "Together these used 52 vCPU-minutes."]}}